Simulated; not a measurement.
{"formula": "Rh2CoSb", "space_group": "I4/mmm", "property": "surface energy and work function", "of": {"face": "(0 0 1)", "termination": "half a plane of CoSb, with 2 Rh at 1.80 Å beneath it as cut"}, "method": {"name": "r²SCAN on a slab", "program": "dft", "known_error": "In our r²SCAN tests on four faces of Fe and Ni, work functions were 0.25 to 1.0 eV too low, and Fe's mean surface energy matched measurement; other magnets' are untested."}, "notes": ["The slab was started in the crystal's magnetic order, and no other was tried at the face.", "The surface stress is rough: in our test on one face of a metal, it went from 0.8 to 1.9 N/m with the mesh and the thickness.", "The moments are sizes, for each element's outermost atoms, however deep those lie. Each is within a sphere whose radius is about 0.4 of its atom's shortest bond, so a change in that bond at the face changes the value by that alone.", "The cut leaves half of one plane on each side, and a face that ends in a whole plane can have very different values.", "The cut breaks 24.7 Rh–Co (2.70 Å), 24.7 Rh–Sb (2.70 Å) and 12.3 Co–Sb (2.85 Å) bonds per nm², for the two new faces together.", "The slab is bare and stoichiometric. A learned potential (PET-OMat) chose its cut and starting positions, from which r²SCAN relaxed it. A reconstruction may have been missed, and no other thickness was tried.", "The values leave out spin–orbit coupling.", "The remaining notes are on the crystal's structure and ground state.", "r²SCAN puts the magnetic metals Cr, Fe and Co too low in energy beside many of their compounds, so one that has been made can seem unstable, most of all where that element is among its competing phases.", "r²SCAN can give a metal moments that are too large, or that the real one lacks, and can choose the wrong order."], "structure": {"cell": {"a": 4.026, "c": 7.189}, "sites": [["Rh", "4d", 0, 0.5, 0.25], ["Co", "2a", 0, 0, 0], ["Sb", "2b", 0, 0, 0.5]], "relaxed_in": "r²SCAN", "starting_structure": "a calculated one from the Materials Cloud three-dimensional crystals database, as copied in the data set Massive Atomic Diversity", "slab": {"atoms": 24, "thickness_A": 10.8, "surface_cell": {"a": 5.69, "b": 5.69, "gamma": 90.0}}}, "values": {"surface_energy_J_per_m2": 1.83, "work_function_eV": 4.4, "tensile_surface_stress_averaged_over_directions_N_per_m": 0.6, "outer_atoms_move_out_from_slab_middle_A": {"Sb": -0.2, "Co": -0.35}, "moment_within_spheres_of_topmost_atoms_μB": {"Co": 2.16}, "their_moment_within_spheres_in_the_crystal_μB": {"Co": 1.98}}, "ground_state": {"method": "r²SCAN", "program": "dft", "energy_above_hull_meV_per_atom": 46, "magnetic_order": "ferromagnetic"}, "run_times": {"this_property": ["The learned potential PET-OMat, first guess at the structure, which DFT may not use (4 atoms): 8 s on 4 vCPUs (AMD EPYC).", "The learned potential PET-OMat, screening and relaxations of candidate slabs, 3 runs (at most 96 atoms): from 19 s (1 face) to 2.1 min (13 faces) on 16 vCPUs, summing to 3.1 min.", "r²SCAN relaxation in a fixed cell, 4 runs (spin-polarised, cell with vacuum): from 59 s (12 atoms, 81 k-points, 5 steps) to 4.4 min (24 atoms, 40 k-points, 11 steps) on 16 vCPUs (AMD EPYC), summing to 7.5 min.", "r²SCAN single point, 6 runs (spin-polarised): from 46 s (8 atoms, 1,900 k-points) to 2.9 min (24 atoms, 96 k-points, cell with vacuum) on 16 vCPUs (AMD EPYC), summing to 8.8 min.", "r²SCAN single point, 2 runs (4 atoms, spin-polarised): 80 s (3,724 k-points) and 81 s (3,600 k-points) on 4 vCPUs (AMD EPYC).", "Together these used 5.4 vCPU-hours.", "These runs were for 4 cuts of its faces together."]}}